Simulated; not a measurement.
{"formula": "Ca3Ti2O7", "space_group": "Cmc2_1", "property": "point defect", "of": {"defect": "Cl on O's site", "site": ["O", "8b", 0.1976, 0.1861, 0.5164]}, "method": {"name": "r²SCAN supercell at one k-point, searched from several starting structures in PBEsol, relaxed in VASP, given its energies by single points in our DFT code, corrected for its size, and set against HSE06's band edges", "program": "VASP 6.6.1 for the supercells' structures, with our DFT code for their energies, our DFT code for the band edges and the permittivity, and pydefect 0.10.1 for the correction", "known_error": "Twenty donors' levels were 0.15 eV from measured ones on average, but the seven deeper than 0.1 eV were 0.4 off and the worst 1.4; formation energies were 0.5 eV off for Schottky and Frenkel pairs, nearly all in halides, and a like calculation of neutral oxygen vacancies was 0.8 eV off. All those tests but the oxygen vacancies' had VASP's energies for the supercells, and not our DFT code's. The cells weren't relaxed again in our DFT code, which would usually change the energies only slightly."}, "notes": ["Only the nearest neighbours are listed, so longer bonds may be left out. In such a compound of Ti, HSE06's gap may be too wide as well as too narrow, and the levels' depths err with it. The edges' error also passes into the formation energies of charged states, and of those with a shallow or localised carrier.", "The remaining notes are on the crystal's structure and ground state.", "The gap in r²SCAN is typically 20 to 30% too narrow, by our tests."], "caution": "Some of these results are doubtful; see the notes after them.", "values": {"host_band_gap_eV": 4.06, "stable_charges": [1, 0], "further_charges_may_be_stable": true, "transition_levels": [{"charges": "+1/0", "above_valence_band_eV": 4.06, "below_conduction_band_eV": 0.0, "kind": "shallow donor"}], "formation_energy_with_fermi_level_at_valence_band_top_eV": {"+1": -2.85, "0": 1.21}, "formation_energy_with_fermi_level_in_mid_gap_eV": -0.82, "growth_for_these_energies": {"favours_the_defect": "most", "chemical_potentials_from_elements_at_0_K_eV": {"Cl": -3.49, "O": -5.16}, "in_equilibrium_with": ["the phases into which the crystal would decompose, in its place", "solid Ca₂TiO₄ (structure by analogy)", "solid TiO from the Materials Project", "solid Ca₄OCl₆ from the Materials Project"]}}, "structure": {"cell": {"a": 19.385, "b": 5.406, "c": 5.451}, "sites": [["Ca", "4a", 0, 0.2462, 0], ["Ca", "8b", 0.1876, 0.2415, 0.0761], ["Ti", "8b", 0.0996, 0.2499, 0.5438], ["O", "4a", 0, 0.3215, 0.5516], ["O", "8b", 0.0843, 0.0388, 0.2446], ["O", "8b", 0.1121, 0.4601, 0.824], ["O", "8b", 0.1976, 0.1861, 0.5164]], "relaxed_in": "r²SCAN", "starting_structure": "a calculated one from the Materials Project"}, "ground_state": {"method": "r²SCAN", "program": "our DFT code", "energy_above_hull_meV_per_atom": 11, "magnetic_order": "none"}, "notes_on_the_results": {"notes": ["Charges from +1 to −1 were calculated, in a supercell of 96 atoms whose images lie 10.9 Å apart. There, at one mean-value k-point, away from Γ, VASP relaxed ten defect structures with PBEsol, and then, with r²SCAN, the best at each charge that the defect held. A relaxation stops, often at its first step in the second functional, once it is predicted to gain under 4 meV more in the first or 8 meV in the second, and that gain is counted. One that runs out of steps may have up to 50 meV left. The size correction (after Kumagai and Oba) uses a static permittivity of 25 to 100 by axis. Of three sites it is on the one that is lowest at a charge of +1, by 0.55 and 1.26 eV in PBEsol. Its other charges were started only there, and on another site its levels may differ. Of the four sites that O has, only three were calculated.", "Aligned by the mean electrostatic potential, HSE06's valence-band top lies 0.70 eV below r²SCAN's, and its conduction-band bottom 0.47 eV above r²SCAN's, whose gap is 2.89 eV with the supercell's settings. Unless it is said below, a deep level stays put while those edges move, so its depth changes by that edge's shift.", "The formation energies and levels are from single points in our DFT code with r²SCAN, at the same k-point, on the structures that VASP relaxed: the perfect cell's and the defect's at a charge of +1. The elements' energies are our DFT code's too, as the chemical potentials are. The structures, the spins, the orbitals that decide which states count and the band masses are VASP's. So are r²SCAN's own gap and band edges above.", "The level (+1/0) is shallow: no deeper state of its electron was found by a search that began in PBEsol, and a hydrogen-like model with a calculated band mass of 0.93 free-electron masses binds it by under 0.01 eV.", "At a charge of +1, it has 3 Ca at 2.48 to 2.74 Å, 1 Ti at 2.49 Å and 4 O at 2.95 to 2.99 Å, where O had 1 Ti at 1.94 Å, 3 Ca at 2.28 to 2.43 Å and 4 O at 2.74 to 2.80 Å, and lies 0.3 Å off the site.", "These energies put the crystal 11 meV per atom above its competing phases of other formulas, which is within the functional's error, so it is taken as level with them, which narrows the chemical potentials' range or fixes them.", "At a charge of −1 the extra electrons spread widely from each of the search's usual starting structures that settled in PBEsol, whose conduction band lies too low. So four distorted starting structures were relaxed again at a k-point where that band lies 0.19 eV higher. None gave a settled structure with those electrons localised in the gap. A DX centre isn't ruled out.", "Cl₂ and O₂ are taken as no richer than at 1000 K and 1 bar, and all else is at 0 K. With the Fermi level less than 2.85 eV above the valence-band top its energy is below zero, so it would form until it had pushed the Fermi level back."]}, "run_times": {"this_property": ["Our DFT code, r²SCAN single point, 3 runs: from 16 s (24 atoms, 36 k-points) to 60 s (96 atoms, 1 k-point) on 4 vCPUs, summing to 2.0 min.", "Our DFT code, HSE06 single point with band energies (24 atoms, 36 k-points, bands at 3 k-points): 1.9 min on 16 vCPUs (AMD EPYC).", "Our DFT code, r²SCAN single point with band energies (24 atoms, 72 k-points, bands at 4 k-points): 28 s on 4 vCPUs (AMD EPYC).", "Our DFT code, r²SCAN DFPT Γ-point phonons, permittivity and Born charges with their ground state (24 atoms, 75 k-points, further k-points of its own for the field's response): 2.0 min on 16 vCPUs (AMD EPYC).", "pydefect, finite-size charge corrections, 12 runs: 2 to 3 s each on 4 vCPUs, summing to 29 s.", "Its runs, timed or not, include those on the perfect crystal, and any on an element, but not those behind its hull of competing phases."]}}